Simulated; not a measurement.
{"film": "amorphous In–Ga oxide (In:Ga = 1:5)", "defect": "two H in an oxygen vacancy", "method": "Plane-wave PAW DFT in VASP 6.6.1, with the potentials In_d, Ga_d_GW, Zn, O and H, at 450 eV, in a periodic amorphous cell of about 72 metal atoms, made self-consistent at the one k-point (¼, ¼, ¼). Each run begins with a rough one in PBEsol, which in a charged cell gives a BRMIX warning, as it starts from neutral atoms. Every run is a single point at a structure that r²SCAN relaxed in our DFT code, in a cell that a learned potential had quenched. A defect's structure is a minimum from a search about one site. It needn't be the lowest there, nor its charge the stable one. The cell has one defect for about 100 O, and a uniform background cancels any charge. Its O are matched to the perfect film's by the least movement, which also names any vacant site, and a distance from the defect is from the nearest of that site and its H. r²SCAN and LAK are meta-GGAs, and HSE06 is a screened hybrid. A shift is a core electron's binding energy, as XPS sees it, less its element's mean in the perfect cell. An initial-state shift has no hole, and is that of the depth of r²SCAN's 1s level, for the metals too. A shift with the hole comes from the cost in total energy of taking an electron from one atom's O 1s, In 3d, Ga 2p or Zn 2p shell and out of the cell, while the valence electrons relax, without spin, and the atoms and the other core electrons are held. That cost less the 1s level's depth is set against its mean over eight O, or two atoms of that metal, drawn at random from the perfect cell, and the difference is added to the initial-state shift. A defect's cell is aligned with the perfect one on the levels of the half of the atoms that lie furthest from the defect. The atoms described are any hydroxyl's O, the nearest metal to any H on metal and, where electrons are trapped, the nearby metal or pair of metals whose spheres gain most s electrons in r²SCAN. Beside an H, those must also match the metals that hold the electrons in our DFT code. If that leaves no O or no metal, the most changed one is added, which is that within 4 Å whose 1s level the defect moves most, up or down. In, Ga and Zn count as bonded to O within 2.65, 2.35 and 2.5 Å, and to H within 2.45, 2.2 and 2.25, and H to O within 1.3.", "film's_making": "The film is modelled by 8 cubic, periodic and stoichiometric cells of 180 atoms, with no surface and no hydrogen of their own. A learned potential cooled each from a melt, at 10 K/ps from 1,900 to 700 K, at no pressure. r²SCAN relaxed the cells to zero pressure, though a cube keeps a shear stress of about 1 GPa, and aged them: it put a vacancy (neutral, and +2) or a proton at each O, or a hydride beside each metal atom, relaxed, undid that and relaxed again, and kept any form that was over 0.04 eV lower with no O–O or metal–metal bond. A wider search can still find lower ones. A sputtered or ALD film isn't made so, and its structure may differ.", "known_errors": "An initial-state shift can have the wrong sign beside a defect: in our first 450 or so defects, r²SCAN's hole added 0.4 to 1.0 eV at a hydroxyl, and took 0.3 to 1.0 eV from a metal with trapped electrons, 0.2 ± 0.1 from a hydride's metal and 0.1 ± 0.2 from an O beside a vacancy. Beside a charged defect that was alone, with no free carriers, the shifts would be roughly 0.2 eV higher for each positive charge and lower for each negative one, which can be 100% of them, and that isn't added. The few drawn atoms leave the zero of the shifts with a hole unsure by about 0.04 eV, or 8% of a shift of 0.5 eV. In five defects' cells, a cutoff of 600 eV or four k-points moved r²SCAN's shifts by at most 0.01 eV, or 2% of their mean size. Between gases, such shifts were within about 5% of those of PySCF with all electrons, though each metal had only two or three gases. No larger cell was tried, and no second code has repeated a film.", "lab_check": "Against hydroxyls' measured O 1s shifts in eight crystalline hydroxides and oxyhydroxides, r²SCAN's were 14% (0.16 eV) off on average, mostly too small, which passes our bar of 25%. LAK's and HSE06's were 12% off. In amorphous InGaZnO₄, ZnGa₂O₄ and ZnAl₂O₄, seven separations of O 1s from a metal's line, less the same in that metal's own oxide, were 92% (0.23 eV) off in r²SCAN, which misses that bar, though the sources themselves scatter by 0.1 to 0.3 eV. The shifts of metal–metal bonds in GaSe and InSe had the right sign and were 33% too small, but are too few for a test. No shift at a vacancy or a hydride was checked.", "series": "XPS shifts: pairs of H in oxygen vacancies in amorphous In–Ga oxide (In:Ga = 1:5)", "cell": {"name": "cell 1, site 81", "atoms_with_no_defect": "In12 Ga60 O108", "side_Å": 12.97, "film's_density_g/cm³": 5.5}, "charge": "+2", "hydrogen_is": "one H on metal and a hydroxyl", "metals_about_the_vacant_site_in_the_perfect_film": "InGa3", "atoms_within_4_Å_of_the_defect_or_described_below,_by_their_numbers_in_this_cell,_xyz_in_Å": "the vacant site: 0.68 -0.29 0.22; H 179: 0.00 0.00 0.00; H 180: 1.81 -1.23 1.91; O 104: 1.32 -0.51 2.41; Ga 45: -0.95 -1.32 0.24; O 166: 2.54 -2.65 1.45; Ga 60: 0.96 1.06 -1.44; Ga 23: 1.18 1.30 1.86; Ga 54: 0.13 -1.45 3.61; O 161: 0.33 -2.64 -0.13; Ga 18: 3.76 -2.36 2.81; O 177: 1.48 2.02 0.17; O 78: 2.45 -0.09 -1.48; In 6: 2.40 -2.00 -0.55; O 90: 4.30 -0.78 2.17; O 133: -0.58 1.68 1.92; O 118: -2.05 -1.08 -1.24; O 175: -0.18 0.13 -2.64; O 149: 0.34 -3.20 3.18; O 101: -1.52 -1.28 2.04; O 171: -1.13 2.26 -1.53; Ga 63: -2.04 0.63 -2.17; In 5: 1.34 -4.35 1.67; In 7: -0.97 3.01 0.40; Ga 62: 4.02 0.88 2.97; Ga 69: -2.03 0.55 2.62; O 151: 3.14 -3.02 4.44; O 144: 2.50 2.03 2.93; O 138: -3.21 0.82 1.11; O 108: 0.90 -1.28 5.38; O 88: -0.86 0.07 4.17; O 155: 1.27 2.58 -2.50; O 145: 4.43 -1.92 -0.84; Ga 61: 0.10 -1.42 -3.59; In 9: 5.31 -0.41 0.31; O 73: 4.13 0.23 4.75; O 153: 4.56 1.46 0.98", "atoms": [{"line": "O 1s of atom 104", "is": "a hydroxyl's O", "neighbours_(and_how_many_O_each_metal_has)": "Ga at 1.90 Å (4 O), Ga at 1.93 Å (5 O); H at 0.997 Å", "from_the_defect_Å": 1.0, "in_the_perfect_film": "Ga at 1.85 Å (5 O), Ga at 1.86 Å (5 O), In at 2.42 Å (6 O)", "moved_from_there_Å": 0.84, "initial-state_shift_in_r²SCAN_eV": 1.45, "of_which_the_change_from_the_perfect_film_eV": 1.49, "shift_with_the_hole_eV": {"r²SCAN": 1.92, "LAK": 2.08, "HSE06": 1.95}}, {"line": "Ga 2p of atom 45", "is": "the nearest metal to an H on metal", "neighbours": "O at 1.86, 1.87 and 1.89 Å; H at 1.64 Å; nearest metal Ga at 3.22 Å", "from_the_defect_Å": 1.64, "in_the_perfect_film": "O at 1.86, 1.86, 1.88 and 1.91 Å; nearest metal In at 3.24 Å", "moved_from_there_Å": 0.18, "initial-state_shift_in_r²SCAN_eV": 0.7, "of_which_the_change_from_the_perfect_film_eV": 0.21, "shift_with_the_hole_eV": {"r²SCAN": 0.49, "LAK": 0.51, "HSE06": 0.52}}], "other_atoms_within_4_Å": {"columns": "the atom (and its neighbours), its distance from the defect in Å, its initial-state shift in r²SCAN, and the change in that from the perfect film, in eV", "rows": ["O 166 (In2Ga) 1.67 0.37 0.70", "Ga 60 (4 O and 1 H, was 5 O) 2.03 0.57 0.43", "Ga 23 (4 O, was 5 O) 2.34 0.71 0.58", "Ga 54 (5 O) 2.39 0.47 0.34", "O 161 (InGa2, was In2Ga2) 2.40 0.64 0.34", "Ga 18 (4 O) 2.43 0.22 0.17", "O 177 (InGa2, was In2Ga2) 2.44 0.86 0.46", "O 78 (InGa2) 2.46 0.75 0.51", "In 6 (5 O, was 6 O) 2.55 0.40 0.19", "O 90 (InGa2) 2.55 0.14 0.17", "O 133 (InGa2) 2.62 0.34 0.41", "O 118 (Ga3) 2.62 0.29 -0.05", "O 175 (Ga3) 2.65 0.22 0.12", "O 149 (InGa2) 2.76 -0.16 0.15", "O 101 (Ga4) 2.85 0.76 0.10", "O 171 (InGa2) 2.96 0.96 0.33", "Ga 63 (5 O) 3.05 0.26 0.05", "In 5 (5 O, was 6 O) 3.16 -0.03 0.41", "In 7 (4 O, was 5 O) 3.18 0.67 0.25", "Ga 62 (5 O) 3.23 -0.33 0.10", "Ga 69 (6 O) 3.36 -0.25 0.14", "O 151 (Ga3) 3.37 0.36 0.00", "O 144 (InGa2, was In2Ga2) 3.48 0.71 0.53", "O 138 (Ga3) 3.50 -0.55 0.15", "O 108 (In2Ga2) 3.58 0.30 0.34", "O 88 (In2Ga2) 3.72 0.34 0.45", "O 155 (Ga3) 3.81 0.23 0.26", "O 145 (In2Ga) 3.86 0.03 0.33", "Ga 61 (4 O) 3.86 0.21 0.04", "In 9 (5 O) 3.94 -0.01 0.27", "O 73 (InGa2) 3.95 -0.86 0.03", "O 153 (In2Ga2) 3.96 -0.04 0.40"]}, "initial-state_shifts_in_r²SCAN_of_the_cell's_106_O_other_than_a_hydroxyl's": {"mean_change_from_the_perfect_film_of_the_20_within_4_Å_eV": 0.29, "greatest_eV": {"here": 0.96, "at_the_same_sites_in_the_perfect_film": 0.76}, "number_over_+0.8_eV": {"here": 3, "at_the_same_sites_in_the_perfect_film": 0}}, "rough_addition_to_the_shifts_beside_the_defect_if_it_were_alone,_with_no_background_or_free_carriers,_as_a_point_charge_in_the_film's_calculated_static_permittivity_eV": 0.44, "mean_seconds_for_one_hole_on_16_vCPUs,_with_the_last_two_starting_from_r²SCAN's_orbitals": {"the start in PBEsol": 402, "r²SCAN": 400, "LAK": 504, "HSE06": 3366}, "run_times": ["r²SCAN ground state, with core levels and field gradients, in VASP, 2 runs (180 to 181 atoms): 590 to 782 s each on 16 vCPUs (AMD EPYC, Intel Xeon).", "single points with a core hole in r²SCAN, then LAK, then HSE06, in VASP, 2 runs (181 atoms): 4,351 to 4,998 s each on 16 vCPUs (AMD EPYC, Intel Xeon).", "LAK ground state, with core levels and field gradients, in VASP (181 atoms): 1,038 s on 16 vCPUs (AMD EPYC).", "HSE06 ground state, with core levels and field gradients, in VASP (181 atoms): 8,045 s on 16 vCPUs (AMD EPYC)."]}